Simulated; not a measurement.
{"formula": "Sr6HfO8", "space_group": "Fm-3m", "property": "vacancy", "of": {"defect": "Hf vacancy", "charge": 0}, "method": {"name": "r²SCAN supercell, relaxed in a fixed cell", "program": "dft", "known_error": "In 25 pure metals the vacancy's energy was 0.3 eV from the measured one on average and up to 1.1 eV off, and five vacancies other than O's in compounds with a gap were 0.2 to 1.1 eV too low; no alloy or metallic compound was checked, and of magnetic compounds only two oxides, whose O vacancies were 0.3 and 0.9 eV too high."}, "notes": ["It is in a supercell of 60 atoms that repeats every 10.1 Å.", "In the compound the chemical potential of Hf is at most its element's, and wherever it is lower, the vacancy costs less by as much.", "Only the neutral defect was calculated, though in a crystal with a gap a charged one may cost less.", "The values leave out spin–orbit coupling.", "The remaining notes are on the crystal's structure and ground state.", "The gap in r²SCAN is typically 20 to 30% too narrow, by our tests."], "caution": "Some of these results are doubtful; see the notes after them.", "values": {"formation_energy_with_its_atom_put_in_its_element_eV": 16.37, "element_as": "hcp Hf (space group P6_3/mmc)", "change_of_net_moment_muB": 0.0}, "structure": {"cell": {"a": 10.132}, "sites": [["Sr", "24d", 0, 0.25, 0.25], ["Hf", "4a", 0, 0, 0], ["O", "8c", 0.25, 0.25, 0.25], ["O", "24e", 0.2098, 0, 0]], "relaxed_in": "r²SCAN", "starting_structure": "a calculated one, made by putting other elements into a structure from the Materials Project or the Crystallography Open Database and relaxing it with the learned potential PET-OMat"}, "ground_state": {"method": "r²SCAN", "program": "dft", "energy_above_hull_meV_per_atom": 24, "magnetic_order": "none"}, "notes_on_the_results": {"notes": ["With no atom moved, it would take 20.44 eV in a run without spin, and perhaps far less with spin.", "Relaxing moves the nearest atoms: 6 O by between 0.40 Å inwards and 1.09 Å outwards. That counts only the distance from the site, and the whole move is up to 2.63 Å. The distances that shorten by 0.4 Å or more, to under 3.6 Å, are 2 O–Sr from 4.17 to 2.56 Å, 2 O–Sr from 4.17 to 2.72 Å, 2 O–Sr from 5.30 to 2.72 Å, 2 O–O from 3.01 to 1.51 Å and 10 O–O from 4.18 to 3.48 Å.", "The crystal's gap in r²SCAN is 4.14 eV, and the vacancy leaves 16.0 electrons in it, about 0.5 eV above the valence band (from 0.3 to 0.9 eV in this cell), and 2.0 empty states in it, about 3.1 eV above the valence band, and 2.0 empty states in it, about 3.5 eV above the valence band. Further filled levels lie up to about 0.1 eV above the valence band.", "A learned potential (PET-OMat) gave DFT its first guess. It also pushed the atoms around this vacancy to look for other minima, and the lowest that it reached in that way led DFT to a higher form. Three further starting structures for DFT had a new bond or two between the vacancy's anions. One of those gave the lowest form. Also relaxed: the same site from its first guess, 0.03 eV higher (its largest move is O's 0.49 Å and its highest filled level lies about 0.4 eV above the valence band); the same site from a pushed guess, 0.24 eV higher (its largest move is O's 0.80 Å, its shortest new contact is O–O at 1.41 Å and its highest filled level lies about 0.6 eV above the valence band); the same site from a starting structure with bonded anions, 1.32 eV higher (its largest move is O's 0.83 Å, its shortest new contact is O–O at 1.53 Å and its highest filled level lies about 0.8 eV above the valence band)."]}, "run_times": {"this_property": ["The learned potential PET-OMat, relaxations of a supercell with a vacancy (59 atoms, 1 defect position): 27 s on 16 vCPUs (AMD EPYC).", "r²SCAN relaxation in a fixed cell, 11 runs (2×2×2 k-mesh): from 21 s to 65 s (both of those: 59 atoms, spin-polarised, 5 steps) on 16 vCPUs (AMD EPYC), summing to 7.3 min.", "r²SCAN single point, 16 runs (59 atoms): from 23 s (3×3×3 k-mesh, spin-polarised) to 1.8 min (2×2×2 k-mesh, spin-polarised) on 16 vCPUs (AMD EPYC), summing to 12 min.", "r²SCAN single point, 8 runs: from 9 s (15 atoms, 32 k-points) to 74 s (59 atoms, 2×2×2 k-mesh, spin-polarised) on 4 vCPUs (AMD EPYC), summing to 6.8 min.", "Together these used 5.7 vCPU-hours.", "Its runs, timed or not, include those on the perfect crystal, but not any shared ones behind its element's energy."]}}